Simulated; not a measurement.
{"formula": "SrCoIn4", "space_group": "Cmcm", "property": "electric field gradients and quadrupole couplings", "method": {"name": "r²SCAN", "program": "dft", "known_error": "In our tests on 74 crystals, none a known magnet or with a U, 83 quadrupole couplings lay typically 10% from the measured ones, but small ones can be far off, and in four salts with nearly degenerate d orbitals Fe's Mössbauer splittings were mostly 1.6 to 3 times too large."}, "notes": ["The gradients are for atoms at rest. Vzz is the tensor's principal value of largest size. A coupling is the size of eQVzz/h, for the isotope's tabulated quadrupole moment Q (Stone, IAEA, INDC(NDS)-0833, 2021). A site's number counts its element's sites in the structure's order.", "Spin–orbit coupling is left out, which can move the gradients at and beside In. In our tests it moved some heavy elements' by next to nothing, and Bi's in Bi₂Se₃ by over half.", "The gradients are those of the magnetic state, whose order, uneven filling of the orbitals or slight distortion can give a site a gradient or an asymmetry that the structure's symmetry forbids. Where it makes a site's atoms differ, the largest is given. An NQR line leaves out the hyperfine field of that order, which would split it.", "The remaining notes are on the crystal's structure and ground state.", "r²SCAN puts the magnetic metals Cr, Fe and Co too low in energy beside many of their compounds, so one that has been made can seem unstable, most of all where that element is among its competing phases.", "A non-collinear magnetic order, of which none was calculated, may be lower.", "r²SCAN can give a metal moments that are too large, or that the real one lacks, and can choose the wrong order."], "caution": "Some of these results are doubtful; see the notes after them.", "values": {"sites": {"Sr": {"Vzz_1e21_V_per_m2": 2.96, "asymmetry": 0.2, "isotope": "87Sr", "quadrupole_coupling_size_MHz": 21.9, "highest_NQR_line_MHz": 3.63}, "Co": {"Vzz_1e21_V_per_m2": -1.51, "asymmetry": 0.3, "isotope": "59Co", "quadrupole_coupling_size_MHz": 15.3, "highest_NQR_line_MHz": 3.26}, "In1": {"Vzz_1e21_V_per_m2": 5.19, "asymmetry": 0.61, "Vzz_axis": "at 50° to its shortest bond (to In)", "isotope": "115In", "quadrupole_coupling_size_MHz": 97.0, "highest_NQR_line_MHz": 15.7}, "In2": {"Vzz_1e21_V_per_m2": -14.0, "asymmetry": 0.28, "Vzz_axis": "along b (towards a neighbouring Co)", "isotope": "115In", "quadrupole_coupling_size_MHz": 260, "highest_NQR_line_MHz": 43.1}, "In3": {"Vzz_1e21_V_per_m2": -11.3, "asymmetry": 0.99, "isotope": "115In", "quadrupole_coupling_size_MHz": 211, "highest_NQR_line_MHz": 32.1}}}, "structure": {"cell": {"a": 4.492, "b": 17.289, "c": 7.426}, "sites": [["Sr", "4c", 0, 0.3773, 0.25], ["Co", "4c", 0, 0.7249, 0.25], ["In", "4a", 0, 0, 0], ["In", "4c", 0, 0.5745, 0.25], ["In", "8f", 0, 0.1896, 0.0521]], "relaxed_in": "r²SCAN", "starting_structure": "a calculated one from the Alexandria database"}, "ground_state": {"method": "r²SCAN", "program": "dft", "energy_above_hull_meV_per_atom": 91, "magnetic_order": "antiferromagnetic"}, "notes_on_the_results": {"notes": ["By Löwdin's projections, In1's p orbital along the axis of Vzz holds 0.57 electrons, and the two across it 0.66 each on average; In2's p orbital along the axis of Vzz holds 0.77 electrons, and the two across it 0.60 each on average; In3's p orbital along the axis of Vzz holds 0.82 electrons, and the two across it 0.68 each on average. These counts move charge from anions to cations, so they compare only between sites with like neighbours, and to about 0.03 electron. In our tests an imbalance of under 0.2 electron followed the gradient poorly.", "At Sr and Co, a coarser mesh of k-points may change the gradient by up to a quarter, or by 0.04 × 10²¹ V/m² where it is small.", "Where the asymmetry is near 1, Vzz's sign and axis say little.", "The remaining notes are on the crystal's structure and ground state.", "Another structure of this formula, one built by analogy with a form of SrIrIn₄, in space group Pmma, lies 10 meV per atom below the crystal.", "In its magnetic order, a distortion strains the crystal by up to 0.2% and shifts atoms by up to 0.02 Å, which is averaged out in the structure that is given."]}, "run_times": {"this_property": ["r²SCAN single point with electric field gradients, 2 runs (24 atoms, spin-polarised): 2.0 min (168 k-points) and 3.5 min (336 k-points) on 16 vCPUs (AMD EPYC).", "r²SCAN single point (24 atoms, 168 k-points, spin-polarised): 2.9 min on 16 vCPUs (Intel Xeon).", "Together these used 2.2 vCPU-hours."]}}